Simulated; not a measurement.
{"formula": "ZrRu3B2", "space_group": "P6/mmm", "property": "magnetic moments under pressure", "method": {"name": "r²SCAN, from cells of slightly less and more volume with the shape and atoms relaxed, at 0 K", "program": "dft", "known_error": "In our tests of r²SCAN on three strongly magnetic metals, the net moment's fall with pressure was within 12% of the measured one in two of them, but three times too small in YFe₂, and in 29 crystals whose d ln m/d ln V was 1 or more, another meta-GGA found no magnetic order in half, and typically differed by a factor of two in the rest."}, "caution": "The crystal's structure or ground state is in some doubt; see the notes after the results.", "structure": {"cell": {"a": 5.415, "c": 2.969}, "sites": [["Zr", "1a", 0, 0, 0], ["Ru", "3g", 0.5, 0, 0.5], ["B", "2c", "1/3", "2/3", 0]], "relaxed_in": "r²SCAN", "starting_structure": "a calculated one from the Alexandria database"}, "values": {"log_moment_slope_with_log_volume": null, "hydrostatic_bulk_modulus_GPa": 267}, "ground_state": {"method": "r²SCAN", "program": "dft", "energy_above_hull_meV_per_atom": 51, "magnetic_order": "antiferromagnetic", "kind_of_order_is_decided_in_this_method": false}, "notes_on_the_results": {"notes": ["With 2% less and more volume (steps of 0.02 in ln V), and the shape and atoms relaxed, in the same magnetic order, the pressure changes by +5.57 and −5.10 GPa, which is a bulk modulus of 267 GPa. Each 1% of volume changes a by 0.34% and c by 0.31%.", "The moments are too weak for a slope, at 0.044 μB per atom. From the squeezed cell to the stretched one, the integral of the spin density's size is 0.042, 0.044 and 0.046 μB per atom.", "The remaining notes are on the crystal's structure and ground state.", "The magnetic order is undecided, since the lowest states are too close to rank with confidence. DFT often gives a metal weak moments that the real one lacks, so this one's may not be real."]}, "run_times": {"this_property": ["r²SCAN relaxation in a fixed cell, 6 runs (12 atoms, 576 k-points, spin-polarised): from 21 s (1 step) to 42 s (3 steps) on 16 vCPUs (AMD EPYC), summing to 2.6 min."]}}